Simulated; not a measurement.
{"formula": "Ba2BiGaO6", "space_group": "R-3m", "property": "spin–orbit splittings at the band edges", "method": {"name": "r²SCAN with spin–orbit coupling", "program": "dft", "known_error": "In our tests on 11 semiconductors with no atom heavier than tellurium, r²SCAN's split-off energies were typically 5% under the measured ones (in Carrier and Wei, arXiv:cond-mat/0403409), while its gaps are usually too narrow, and its spin splittings have had only one test against measurement (Sakano et al., arXiv:1205.3005)."}, "notes": ["The bands, and so the gap, were made self-consistent with spin–orbit coupling, with no atom moved.", "The crystal has an inversion, which with time reversal keeps every level twofold, so no band's spins are split."], "values": {"r²SCAN_gap_without_the_coupling_eV": 1.03, "r²SCAN_gap_with_the_coupling_eV": 1.06, "valence_top_at": "Γ", "conduction_bottom_at": "Γ", "valence_spin_splitting_meV": 0, "valence_spin_splitting_coefficient_α_eV_Å": 0, "conduction_spin_splitting_meV": 0, "conduction_spin_splitting_coefficient_α_eV_Å": 0}, "structure": {"cell": {"a": 5.879, "c": 29.443}, "sites": [["Ba", "6c", 0, 0, 0.1311], ["Ba", "6c", 0, 0, 0.2851], ["Bi", "6c", 0, 0, 0.408], ["Ga", "3a", 0, 0, 0], ["Ga", "3b", 0, 0, 0.5], ["O", "18h", 0.1541, 0.8459, 0.4574], ["O", "18h", 0.1592, 0.8408, 0.0391]], "relaxed_in": "r²SCAN", "starting_structure": "a calculated one from the Alexandria database"}, "ground_state": {"method": "r²SCAN", "program": "dft", "energy_above_hull_meV_per_atom": 43, "magnetic_order": "none"}, "notes_on_the_results": {"notes": ["Without the coupling, neither edge is a threefold level that lies clear of the other bands, so no split-off energy is given.", "The remaining notes are on the crystal's structure and ground state.", "At its size, the gap in r²SCAN is typically 20 to 40% too narrow, by our tests, and can be under half the real one."]}, "run_times": {"this_property": ["r²SCAN+SOC single point with band energies (20 atoms, 32 k-points, with a search for the band edges over many further k-points): 15 s on 16 vCPUs (Intel Xeon)."]}}